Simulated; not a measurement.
{"formula": "Sc3Fe2Ge4", "space_group": "P-1", "property": "electric field gradients and quadrupole couplings", "method": {"name": "r²SCAN", "program": "dft", "known_error": "In our tests on 74 crystals, none a known magnet or with a U, 83 quadrupole couplings lay typically 10% from the measured ones, but small ones can be far off, and in four salts with nearly degenerate d orbitals Fe's Mössbauer splittings were mostly 1.6 to 3 times too large."}, "notes": ["The gradients are for atoms at rest. Vzz is the tensor's principal value of largest size. A coupling is the size of eQVzz/h, for the isotope's tabulated quadrupole moment Q (Stone, IAEA, INDC(NDS)-0833, 2021). A site's number counts its element's sites in the structure's order.", "The gradients are those of the magnetic state, whose order, uneven filling of the orbitals or slight distortion can give a site a gradient or an asymmetry that the structure's symmetry forbids. Where it makes a site's atoms differ, the largest is given. An NQR line leaves out the hyperfine field of that order, which would split it.", "The remaining notes are on the crystal's structure and ground state.", "r²SCAN puts the magnetic metals Cr, Fe and Co too low in energy beside many of their compounds, so one that has been made can seem unstable, most of all where that element is among its competing phases.", "r²SCAN can give a metal moments that are too large, or that the real one lacks, and can choose the wrong order."], "caution": "Some of these results are doubtful; see the notes after them.", "values": {"sites": {"Sc1": {"Vzz_1e21_V_per_m2": 1.0, "asymmetry": 0.93, "Vzz_axis": "at 39° to its shortest bond (to Ge)", "isotope": "45Sc", "quadrupole_coupling_size_MHz": 5.34, "highest_NQR_line_MHz": 1.04}, "Sc2": {"Vzz_1e21_V_per_m2": -1.06, "asymmetry": 0.29, "Vzz_axis": "towards a neighbouring Fe", "isotope": "45Sc", "quadrupole_coupling_size_MHz": 5.66, "highest_NQR_line_MHz": 1.2}, "Fe": {"Vzz_1e21_V_per_m2": 3.04, "asymmetry": 0.95}, "Ge1": {"Vzz_1e21_V_per_m2": 11.5, "asymmetry": 0.28, "isotope": "73Ge", "quadrupole_coupling_size_MHz": 54.3, "highest_NQR_line_MHz": 9.0}, "Ge2": {"Vzz_1e21_V_per_m2": -13.1, "asymmetry": 0.08, "isotope": "73Ge", "quadrupole_coupling_size_MHz": 62.1, "highest_NQR_line_MHz": 10.3}}}, "structure": {"cell": {"a": 3.947, "b": 5.659, "c": 7.779, "alpha": 108.16, "beta": 90.46, "gamma": 109.4}, "sites": [["Sc", "1a", 0, 0, 0], ["Sc", "2i", 0.3674, 0.7482, 0.305], ["Fe", "2i", 0.3365, 0.6037, 0.6183], ["Ge", "2i", 0.0568, 0.1502, 0.3914], ["Ge", "2i", 0.2996, 0.5901, 0.9248]], "relaxed_in": "r²SCAN", "starting_structure": "a calculated one from the Alexandria database"}, "ground_state": {"method": "r²SCAN", "program": "dft", "energy_above_hull_meV_per_atom": 42, "magnetic_order": "antiferromagnetic"}, "notes_on_the_results": {"notes": ["At Fe, Ge1 and Ge2, a coarser mesh of k-points may change the gradient by up to a quarter, or by 0.04 × 10²¹ V/m² where it is small.", "Where the asymmetry is near 1, Vzz's sign and axis say little.", "The remaining notes are on the crystal's structure and ground state.", "The crystal's relaxation began in space group C2/m with 9 atoms in the primitive cell, and didn't keep that symmetry.", "Against the structure on which the magnetic orders were first compared, the lowest one's relaxation strains the crystal by up to 2.8% and shifts atoms by up to 0.14 Å."]}, "run_times": {"this_property": ["r²SCAN single point with electric field gradients, 2 runs (18 atoms, spin-polarised): 2.6 min (616 k-points) and 2.9 min (324 k-points) on 16 vCPUs (AMD EPYC)."]}}